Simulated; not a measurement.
{"material": "amorphous SiO₂/largely crystalline HfO₂ with an oxide layer of 75% Ti and 25% Ta", "family": "dipole layers between amorphous silica and largely crystalline hafnia", "design": {"dopant": "Ti", "codopant": "Ta", "share": 25}, "added_cations_1e14_per_cm2": {"Ta": 1.81, "Ti": 5.44}, "method": "Learned potentials made this structure. NEP89 quenched the two films, and PET-MAD relaxed them, and then, with every mass set to 25 u, melted the middle of the stack at 5000 K, held it at 3200 K for 4.5 ps, cooled it to 1400 K in 9 ps and then to 100 K, and relaxed it. r²SCAN at 500 eV (PAW, Γ point, dipole correction) then relaxed it for up to 12 steps, towards 0.12 eV/Å. Atoms tagged 0 stayed where the potentials put them, and those tagged 2 moved as one body. The undoped stacks' and crystalline oxides' values were calculated beforehand in the DFT code, with the same PAW files. A threshold shift is the vacuum step of a blank, which is the same stack with a layer of HfO₂, less this stack's.", "check_against_measurements": "This method missed its check: for six elements, differences between mean shifts were 0.32 V off, where 0.25 was allowed and predicting no change gives 0.44. That supports a large change's direction, and not its size. The other quantities are unchecked. Measured with Ti alone, in other stacks: about +0.25 V for 1 nm of its oxide (Maeng et al., Applied Physics Letters 96, 082905, 2010).", "limits": "There is no silicon channel, gate metal or fixed charge, and the layer was put at the interface by hand. The potentials have no explicit long-range electrostatics. PET-MAD's energies favour large dipoles more than r²SCAN's do, so it probably exaggerates differences between layers. The slab's free faces can set its gap. The melt's height is fixed by an assumed volume for each oxide, which the added thickness mostly repeats.", "note": "This is one small glass. Its step scatters from glass to glass by 0.6 to 1.2 V, depending on the layer, so only the mean of many is a prediction. A state's shares are as the DFT code divides it among the atoms, and another division would give other shares.", "zero_of_the_shifts": "The blank only adds HfO₂ to HfO₂, which should shift nothing, yet its vacuum step lies 0.26 ± 0.05 V from that of the stack with no layer, for an unknown cause. So the zero of these shifts is unsure by about that much, and those from the blank were mostly more negative than the measured ones.", "threshold_shift_of_all_cells_V": {"mean": -0.002, "standard_error": 0.066, "cells": 128, "mean_from_the_stack_with_no_layer": 0.263}, "r2SCAN": {"vacuum_step_hafnia_less_silica_eV": -1.895, "slab_gap_eV": 3.282, "highest_filled_state_shares": {"Si": 0.0, "O": 0.95, "Hf": 0.05, "Ti": 0.0, "Ta": 0.0}, "lowest_empty_state_shares": {"Si": 0.0, "O": 0.22, "Hf": 0.02, "Ti": 0.75, "Ta": 0.01}, "threshold_shift_V": 0.294, "largest_force_left_eV_per_angstrom": 0.089, "dopants": {"Ta": {"effective_coordination_number": 4.95, "oxygen_bond_angstrom": 1.929, "share_of_its_oxygens_on_Si": 0.09, "share_of_its_oxygens_on_Hf": 0.73}, "Ti": {"effective_coordination_number": 4.14, "oxygen_bond_angstrom": 1.844, "share_of_its_oxygens_on_Si": 0.36, "share_of_its_oxygens_on_Hf": 0.45}}, "Si_O_Si_bridges": 42, "oxygens_on_one_Si": 12, "O_O_bonds": 0}, "structure_from_the_learned_potentials": {"cell_angstrom": [10.5, 10.5, 29.0], "elements": "Si Si Si Si O Si O O O O O O O O Si O Si O O O O Si Si O Si O Si Si O Si O Si O O Si O O Si Si O Si O O O Si O Si O O O O O O O O Si O O O Si O O O O O O Si O O O Si O O O O Hf Hf Hf O O Hf O Hf O Hf O O Hf O O Hf Hf O O Hf Hf O O Hf Hf O O O O Hf O O Hf O Hf O O Hf O O O O O O O Hf O O O O Hf Hf O O O O O Hf Hf O O O O O O O O Hf Hf O O Ti O Ta Ti O O O O O O O O O Ti O Ti Ti Ti O Ta O O O", "tags": "1011010101001010100110011001000000101001000111001101111100101101010111101222222221111221111221211111112211122121212122121112112122111222121222221111111111111111111111111", "positions_angstrom": [[6.582, 6.84, 16.614], [0.029, 0.477, 6.159], [5.63, 1.162, 10.862], [1.377, 0.97, 9.792], [0.359, 4.674, 5.52], [10.072, 3.458, 10.589], [9.82, 3.483, 7.542], [0.795, 8.631, 11.852], [0.684, 6.24, 7.73], [5.796, 6.172, 15.369], [0.181, 1.954, 5.508], [3.672, 9.9, 7.811], [10.27, 7.392, 9.921], [10.15, 7.222, 5.531], [4.903, 3.71, 9.446], [7.643, 7.976, 5.609], [10.338, 6.018, 9.087], [6.54, 6.491, 7.407], [8.519, 3.264, 5.239], [4.945, 10.459, 10.021], [3.918, 3.384, 15.646], [5.299, 6.483, 8.419], [2.772, 0.63, 7.21], [5.017, 4.262, 13.061], [8.366, 10.275, 11.307], [7.267, 3.893, 7.461], [9.726, 9.904, 8.68], [4.038, 3.232, 12.22], [4.418, 3.445, 7.91], [9.18, 8.419, 6.035], [9.658, 9.838, 5.36], [4.358, 3.107, 6.34], [4.987, 6.878, 5.328], [2.139, 1.494, 8.438], [9.929, 0.178, 13.816], [1.559, 10.446, 6.368], [7.611, 2.635, 19.589], [0.732, 6.16, 6.1], [6.57, 6.749, 5.819], [5.193, 7.984, 9.045], [3.713, 6.039, 5.991], [9.44, 8.628, 7.654], [3.912, 6.239, 7.595], [5.88, 2.45, 9.863], [4.195, 9.252, 9.24], [3.122, 9.163, 12.782], [8.556, 4.02, 8.416], [9.779, 0.637, 7.604], [4.729, 1.756, 12.08], [4.696, 1.704, 17.98], [2.232, 6.563, 5.598], [0.462, 2.16, 10.313], [5.509, 5.238, 9.453], [8.579, 8.689, 11.588], [8.64, 3.238, 9.813], [9.943, 7.806, 11.457], [7.074, 5.351, 5.168], [8.817, 5.601, 8.739], [9.66, 3.648, 12.124], [9.993, 3.36, 5.931], [0.372, 4.775, 10.015], [2.203, 0.434, 11.079], [3.708, 4.437, 5.643], [0.646, 10.037, 9.415], [3.584, 1.677, 6.251], [1.014, 0.054, 14.054], [7.146, 3.866, 5.837], [3.796, 3.723, 10.666], [2.983, 8.661, 10.162], [8.572, 10.339, 9.7], [2.225, 9.327, 11.441], [5.812, 2.971, 5.606], [2.585, 3.115, 18.214], [0.737, 6.667, 23.779], [7.741, 6.667, 23.772], [4.24, 0.048, 22.301], [5.989, 2.713, 23.402], [7.74, 0.05, 22.303], [5.99, 4.183, 22.009], [9.492, 6.712, 21.816], [9.489, 2.712, 23.408], [6.023, 9.582, 18.827], [3.258, 1.632, 16.559], [9.352, 6.424, 15.01], [0.814, 9.566, 18.465], [5.991, 6.711, 21.816], [9.49, 4.184, 22.018], [7.981, 2.178, 15.931], [1.551, 2.486, 15.744], [4.258, 5.643, 20.14], [7.912, 9.563, 17.946], [7.74, 5.298, 22.299], [7.736, 3.86, 23.829], [0.899, 5.566, 20.145], [0.74, 5.3, 22.304], [7.689, 4.388, 18.641], [4.152, 0.379, 20.228], [7.247, 0.864, 17.261], [0.942, 4.415, 18.442], [2.592, 1.553, 19.707], [1.145, 8.08, 15.309], [9.183, 1.219, 14.783], [2.486, 1.464, 21.819], [2.489, 9.436, 22.018], [9.371, 1.556, 19.731], [0.842, 0.312, 20.171], [2.15, 8.055, 17.887], [0.738, 0.05, 22.305], [5.992, 1.46, 21.819], [5.834, 7.748, 19.776], [2.486, 6.714, 21.821], [0.871, 4.997, 13.742], [4.24, 5.299, 22.3], [9.636, 5.452, 18.352], [4.241, 6.665, 23.774], [0.736, 4.879, 16.426], [9.489, 9.435, 22.013], [4.24, 3.858, 23.827], [4.003, 8.249, 20.088], [5.99, 9.432, 22.012], [5.914, 1.054, 19.45], [7.826, 0.21, 20.154], [7.808, 5.588, 20.202], [0.739, 1.418, 23.779], [9.831, 8.434, 17.414], [9.524, 6.904, 19.772], [2.49, 2.712, 23.405], [9.649, 0.279, 18.193], [7.738, 9.109, 23.829], [0.736, 9.11, 23.83], [0.653, 8.133, 19.917], [3.537, 0.365, 15.124], [2.52, 7.049, 19.701], [2.488, 7.963, 23.406], [4.24, 9.107, 23.828], [0.74, 3.86, 23.832], [7.986, 8.098, 19.456], [7.74, 1.418, 23.778], [2.726, 5.578, 18.185], [4.239, 1.416, 23.774], [2.49, 4.185, 22.016], [9.489, 1.463, 21.822], [5.99, 7.961, 23.402], [9.489, 7.962, 23.402], [2.188, 0.47, 17.95], [8.916, 3.3, 17.321], [2.562, 7.163, 16.206], [9.468, 0.479, 12.277], [4.14, 4.221, 18.85], [9.792, 8.078, 15.549], [7.693, 5.668, 16.943], [6.953, 0.512, 11.553], [5.794, 4.213, 18.055], [9.29, 9.236, 14.316], [3.058, 5.627, 15.24], [9.59, 6.489, 12.291], [3.628, 8.298, 15.511], [7.404, 8.245, 16.424], [8.97, 3.955, 14.823], [9.686, 5.004, 13.324], [6.473, 3.228, 15.239], [9.38, 4.997, 16.224], [2.55, 9.542, 14.446], [5.251, 4.464, 14.858], [4.151, 2.993, 20.214], [2.1, 3.987, 14.804], [5.68, 6.938, 17.976], [0.443, 2.824, 19.536], [2.701, 3.208, 13.139]]}, "structure_after_r2SCAN": {"cell_angstrom": [10.5, 10.5, 29.0], "elements": "Si Si Si Si O Si O O O O O O O O Si O Si O O O O Si Si O Si O Si Si O Si O Si O O Si O O Si Si O Si O O O Si O Si O O O O O O O O Si O O O Si O O O O O O Si O O O Si O O O O Hf Hf Hf O O Hf O Hf O Hf O O Hf O O Hf Hf O O Hf Hf O O Hf Hf O O O O Hf O O Hf O Hf O O Hf O O O O O O O Hf O O O O Hf Hf O O O O O Hf Hf O O O O O O O O Hf Hf O O Ti O Ta Ti O O O O O O O O O Ti O Ti Ti Ti O Ta O O O", "tags": "1011010101001010100110011001000000101001000111001101111100101101010111101222222221111221111221211111112211122121212122121112112122111222121222221111111111111111111111111", "positions_angstrom": [[6.876, 6.864, 16.635], [0.029, 0.477, 6.159], [5.712, 1.152, 10.85], [1.38, 0.967, 9.788], [0.359, 4.674, 5.52], [10.099, 3.465, 10.585], [9.82, 3.483, 7.542], [0.897, 8.641, 11.865], [0.684, 6.24, 7.73], [6.064, 6.197, 15.408], [0.181, 1.954, 5.508], [3.672, 9.9, 7.811], [10.302, 7.386, 9.938], [10.15, 7.222, 5.531], [4.934, 3.7, 9.438], [7.643, 7.976, 5.609], [10.342, 6.02, 9.085], [6.54, 6.491, 7.407], [8.519, 3.264, 5.239], [5.008, 10.456, 10.013], [4.179, 3.39, 15.636], [5.299, 6.483, 8.419], [2.772, 0.63, 7.21], [5.174, 4.254, 13.059], [8.442, 10.269, 11.332], [7.267, 3.893, 7.461], [9.726, 9.904, 8.68], [4.172, 3.225, 12.236], [4.418, 3.445, 7.91], [9.18, 8.419, 6.035], [9.658, 9.838, 5.36], [4.358, 3.107, 6.34], [4.987, 6.878, 5.328], [2.139, 1.494, 8.438], [10.106, 0.185, 13.789], [1.559, 10.446, 6.368], [7.913, 2.681, 19.617], [0.732, 6.16, 6.1], [6.57, 6.749, 5.819], [5.217, 7.987, 9.032], [3.713, 6.039, 5.991], [9.44, 8.628, 7.654], [3.912, 6.239, 7.595], [5.926, 2.442, 9.839], [4.237, 9.264, 9.227], [3.263, 9.21, 12.746], [8.556, 4.02, 8.416], [9.779, 0.637, 7.604], [4.837, 1.745, 12.086], [5.005, 1.76, 18.012], [2.232, 6.563, 5.598], [0.463, 2.152, 10.309], [5.524, 5.234, 9.445], [8.679, 8.691, 11.635], [8.654, 3.261, 9.831], [10.044, 7.814, 11.478], [7.074, 5.351, 5.168], [8.817, 5.601, 8.739], [9.775, 3.662, 12.146], [9.993, 3.36, 5.931], [0.39, 4.775, 9.998], [2.243, 0.452, 11.061], [3.708, 4.437, 5.643], [0.649, 10.037, 9.416], [3.584, 1.677, 6.251], [1.201, 0.082, 14.005], [7.146, 3.866, 5.837], [3.865, 3.71, 10.694], [3.029, 8.677, 10.152], [8.59, 10.317, 9.719], [2.309, 9.355, 11.437], [5.812, 2.971, 5.606], [2.892, 3.134, 18.27], [1.056, 6.737, 23.82], [8.06, 6.736, 23.812], [4.559, 0.118, 22.342], [6.308, 2.782, 23.442], [8.059, 0.12, 22.344], [6.309, 4.253, 22.05], [9.811, 6.781, 21.857], [9.808, 2.782, 23.449], [6.352, 9.638, 18.857], [3.545, 1.657, 16.591], [9.651, 6.434, 15.054], [1.124, 9.608, 18.483], [6.31, 6.78, 21.857], [9.809, 4.253, 22.058], [8.235, 2.241, 15.923], [1.823, 2.489, 15.82], [4.56, 5.664, 20.188], [8.221, 9.612, 17.943], [8.059, 5.367, 22.339], [8.055, 3.93, 23.87], [1.202, 5.614, 20.185], [1.059, 5.369, 22.345], [7.984, 4.436, 18.68], [4.476, 0.428, 20.264], [7.558, 0.917, 17.278], [1.25, 4.449, 18.49], [2.911, 1.575, 19.748], [1.404, 8.145, 15.3], [9.405, 1.218, 14.797], [2.805, 1.533, 21.86], [2.808, 9.506, 22.058], [9.672, 1.592, 19.772], [1.159, 0.353, 20.206], [2.457, 8.074, 17.884], [1.057, 0.12, 22.345], [6.31, 1.53, 21.859], [6.169, 7.824, 19.807], [2.805, 6.784, 21.861], [1.115, 4.992, 13.749], [4.559, 5.368, 22.341], [9.951, 5.497, 18.373], [4.56, 6.734, 23.815], [1.031, 4.88, 16.463], [9.808, 9.504, 22.053], [4.56, 3.927, 23.868], [4.325, 8.277, 20.102], [6.31, 9.502, 22.053], [6.229, 1.112, 19.47], [8.137, 0.261, 20.204], [8.128, 5.644, 20.237], [1.058, 1.487, 23.82], [10.151, 8.513, 17.391], [9.841, 6.941, 19.811], [2.808, 2.782, 23.445], [9.954, 0.31, 18.247], [8.057, 9.178, 23.87], [1.056, 9.18, 23.871], [0.971, 8.174, 19.927], [3.738, 0.373, 15.156], [2.84, 7.091, 19.72], [2.807, 8.032, 23.446], [4.559, 9.177, 23.869], [1.059, 3.93, 23.872], [8.333, 8.157, 19.462], [8.059, 1.487, 23.819], [3.026, 5.587, 18.244], [4.558, 1.485, 23.814], [2.809, 4.254, 22.056], [9.808, 1.533, 21.863], [6.309, 8.03, 23.442], [9.808, 8.031, 23.443], [2.509, 0.493, 17.992], [9.176, 3.338, 17.34], [2.833, 7.221, 16.176], [9.571, 0.484, 12.274], [4.45, 4.243, 18.897], [10.039, 8.112, 15.554], [7.992, 5.704, 16.979], [7.029, 0.509, 11.566], [6.106, 4.261, 18.092], [9.508, 9.234, 14.3], [3.312, 5.634, 15.279], [9.762, 6.505, 12.352], [3.895, 8.305, 15.429], [7.723, 8.258, 16.439], [9.256, 3.964, 14.866], [9.923, 5.004, 13.345], [6.728, 3.29, 15.223], [9.676, 5.019, 16.272], [2.741, 9.587, 14.42], [5.482, 4.5, 14.841], [4.466, 3.02, 20.266], [2.336, 3.999, 14.857], [6.007, 6.994, 18.018], [0.728, 2.873, 19.572], [2.868, 3.182, 13.194]]}, "run_times": ["melt and quench of 2 cells with the learned potential PET-MAD, 64 runs (169 atoms): 2,321 to 8,262 s each on 4 vCPUs (AMD EPYC, Intel Xeon).", "r²SCAN relaxation, 128 runs (169 atoms): 108 to 1,834 s each on 16 vCPUs (AMD EPYC, Intel Xeon).", "HSE06 single point, 4 runs (169 atoms): 456 to 996 s each on 16 vCPUs (AMD EPYC, Intel Xeon)."]}